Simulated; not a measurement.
{"step": "PO* → O* + P*", "face": "Mo(110)", "about": "Part of a network of reactions for the thermal atomic layer deposition of Mo on itself. The slab was cut from the crystal at rev-vdW-DF2's lattice (a = 3.149 Å), and is 6.7 Å thick, with its lowest 50% of atoms held. In rev-vdW-DF2's tests of this slab with Cl, CO and an adatom, a finer k-mesh than the energies' moved an energy of adsorption by up to 0.03 eV (1.5%), a wider cell (where the site was the same) by 0.02 eV (0.8%), and more held layers by 0.02 eV (0.9%), where the percentages are of those energies' mean size. ", "method": "Plane-wave PAW DFT in our DFT code. rev-vdW-DF2 made the structures and vibrations, from starts that learned potentials proposed, and r²SCAN+rVV10, optB88-vdW and RPBE are single points on those structures. optB88-vdW is close kin to rev-vdW-DF2, so their agreement shows little, and RPBE has no dispersion, so it binds large fragments too weakly. A star marks what is adsorbed. Each fragment is alone in its cell on a clean face, where a film that grows is crowded and rough. Energies are electronic, with no zero-point energy unless they say so. The slab is Mo64, with its lowest 32 atoms held, in a cell of 1.12 nm² by 22.5 Å, with a dipole correction. Its k-mesh is 2×2 shifted for structures and 3×3 for energies, which are extrapolated from a Gaussian smearing of 0.2 eV. Each energy had a search for lower electronic states. rev-vdW-DF2's also tested for a magnet, and the other methods have spin only where it found one. Wavenumbers are with the slab held still, so by the reduced mass the stretch of a bond to one of its atoms is too low, by up to about half where that atom is much the lighter. Reactants and products are each at their lowest found, and apart, from runs that aren't among those timed here. Atoms count as bonded within 1.22 times the sum of their covalent radii plus 0.1 Å, and hollows of different stacking aren't told apart.", "search": "The learned potential PET-MAD began 18 scans and 40 guesses with the bonds half made, and refined the lowest, which it also tried at 24 other places. Another learned potential climbed from 32 copies of the lowest tops. DFT tried 3 of the lowest paths, and a lower one may exist. Moves between sites and conformers are taken to be faster than the step. One calculator jumped between all these structures, which is the likely cause of any warning on its trajectory's energy.", "known_errors": ["Against 15 barriers of small molecules on Ru, Rh, Ir and NiAl, derived from measurements (three are those of functionals that match molecular beams, one of them RPBE), the mean absolute error was 0.41 eV (46% of the mean size) in rev-vdW-DF2, 0.50 (55%) in r²SCAN+rVV10, 0.35 (39%) in optB88-vdW and 0.16 (18%) in RPBE. On average rev-vdW-DF2 put the 7 from the gas 0.56 eV (77%) too low, the 5 splittings on the surface 0.29 eV (31%) too low and the 3 recombinations 0.28 eV (22%) too high. In rev-vdW-DF2, 29 differences between them of over 0.2 eV (0.87 on average) were 58% off, and 86% had the right sign. So rev-vdW-DF2 missed our pass mark (0.2 eV and 25%, with differences under 50% off and 85% right in sign). RPBE met it. Trends between faces are barely tested. No measured case had a halogen, a precursor or a large ligand, or was on Mo or a silicide.", "No measured case had B, Si, P, a bare cluster or a C–C scission, and the error in an energy of formation grows with each atom.", "A random 162 steps were searched again on PET-MAD alone, about three times as hard and from another seed. In rev-vdW-DF2 its top was over 0.1 eV lower (about 14% of a typical barrier) in 24, and that much higher in 11. Only 10 of the lower ones were converged saddles that lead to the products, and those were at most 0.5 eV lower.", "As a test of the program alone, VASP made r²SCAN+rVV10 single points on the same structures for 1099 steps of smaller fragments without spin. Its barriers differed from our DFT code's by a mean 0.004 eV (0.6% of their mean size), and by at most 0.03."], "outcome": "The top is a saddle that was converged on DFT's forces, with a negative curvature along its mode. DFT relaxations from its two sides gave the structures before and after it. Those could stop at 0.05 eV/Å, so either may be a shelf and no true minimum.", "top_above_the_reactants_eV": {"rev-vdW-DF2": 0.13, "r²SCAN+rVV10": 0.17, "optB88-vdW": 0.12, "RPBE": 0.13, "range": "0.05 eV, 36% of their mean size (0.05 eV without RPBE)"}, "reaction_energy_eV": {"rev-vdW-DF2": -1.78, "r²SCAN+rVV10": -1.97, "optB88-vdW": -1.78, "RPBE": -1.77, "range": "0.20 eV, 11% of their mean size (0.19 eV without RPBE)", "signs": "agree"}, "rates": {"about": "By transition-state theory, at kT/h over the highest in free energy of the top and the two sides, with no tunnelling, diffusion or count of equivalent paths. Where two fragments meet, a constant is per site, and is to be multiplied by both coverages. The adsorbate's atoms vibrate harmonically on a rigid slab, with imaginary modes and those under 50 cm⁻¹ raised to that, which understates the entropy of what is loosely bound.", "°C": [200, 300, 400], "forward": {"rev-vdW-DF2_zero_point_change_to_the_top_eV": -0.02, "rev-vdW-DF2_prefactor_over_the_top_at_300_°C_per_s": "8.7e+12", "log10_rate_constant_per_s": {"rev-vdW-DF2": [11.8, 12.0, 12.2], "r²SCAN+rVV10": [11.3, 11.6, 11.9], "optB88-vdW": [11.9, 12.1, 12.2], "RPBE": [11.8, 12.0, 12.2], "range": [0.6, 0.5, 0.3], "range_without_RPBE": [0.6, 0.5, 0.3]}}, "backward": {"rev-vdW-DF2_zero_point_change_to_the_top_eV": -0.03, "rev-vdW-DF2_prefactor_over_the_top_at_300_°C_per_s": "1.1e+13", "log10_rate_constant_per_s": {"rev-vdW-DF2": [-7.0, -3.5, -1.0], "r²SCAN+rVV10": [-9.5, -5.5, -2.8], "optB88-vdW": [-7.0, -3.4, -1.0], "RPBE": [-7.0, -3.5, -1.0], "range": [2.5, 2.1, 1.8], "range_without_RPBE": [2.5, 2.1, 1.8]}}}, "in_rev-vdW-DF2": {"apart": {"PO*": "O to 2 Mo; P to 3 Mo", "O*": "O to 3 Mo", "P*": "P to 4 Mo"}, "along_the_path": {"before": {"eV_against_the_top_on_the_structures_mesh": -0.12, "parting_O1–P2_Å": 1.77, "bonded": "O to 2 Mo; P to 3 Mo"}, "top": {"eV_against_the_top_on_the_structures_mesh": 0.0, "parting_O1–P2_Å": 2.13, "bonded": "O to 2 Mo; P to 3 Mo"}, "after": {"eV_against_the_top_on_the_structures_mesh": -1.27, "parting_O1–P2_Å": 3.08, "bonded": "O to 3 Mo; P to 3 Mo"}}, "at_the_top": {"bonds_to_the_slab_Å": {"O1–Mo(s)": [2.0, 2.06], "P2–Mo(s)": [2.4, 2.46, 2.74]}, "own_bonds_Å": {"O1–P2": 2.13}, "bader_charge_e": -1.28, "bader_charges_e": {"O1": -1.02, "P2": -0.27}, "work_function_eV": {"clean": 4.84, "with_it": 5.01}, "d_band_centre_of_the_bonded_atoms_when_clean_eV": -0.21, "largest_move_of_a_slab_atom_Å": 0.11, "wavenumbers_cm-1": "282i 90 215 310 319 491", "structure_Å": "O1 0.00 0.00 1.54; P2 -0.64 2.00 1.88; Mo(s) 1.47 0.09 0.10; Mo(s) -1.35 0.09 0.06; Mo(s) 0.64 2.76 0.00; Mo(s) -2.19 2.62 0.08"}}, "run_times": ["a search for a fragment's poses with the learned potential PET-MAD (66 atoms): 108 s on 16 vCPUs (AMD EPYC).", "a search for a step's saddles with the learned potential PET-MAD (66 atoms): 376 s on 16 vCPUs (AMD EPYC).", "rev-vdW-DF2 search for a saddle and its ends in our DFT code, with the learned potential PET-MAD choosing the steps, 2 runs (66 atoms): 501 to 890 s each on 16 vCPUs (AMD EPYC).", "rev-vdW-DF2 relaxation of a slab in our DFT code (64 atoms): 29 s on 16 vCPUs (AMD EPYC).", "rev-vdW-DF2 single point on a slab in our DFT code, with a search for lower electronic states, 3 runs (64 to 66 atoms): 19 to 497 s each on 16 vCPUs (AMD EPYC).", "r²SCAN+rVV10 single point on a slab in our DFT code, with a search for lower electronic states, 2 runs (64 to 66 atoms): 123 to 139 s each on 16 vCPUs (AMD EPYC).", "optB88-vdW single point on a slab in our DFT code, with a search for lower electronic states, 2 runs (64 to 66 atoms): 37 to 58 s each on 16 vCPUs (AMD EPYC).", "RPBE single point on a slab in our DFT code, with a search for lower electronic states, 2 runs (64 to 66 atoms): 32 to 58 s each on 16 vCPUs (AMD EPYC).", "searches for saddles and their ends with a learned potential, and not DFT (66 atoms): 19 s on one shared H100.", "rev-vdW-DF2 force constants of an adsorbate by finite differences in our DFT code (66 atoms): 195 s on 16 vCPUs (AMD EPYC)."]}